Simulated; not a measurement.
{"formula": "MgPtTaO6", "space_group": "P4_2nm", "property": "orbital make-up of the electronic states", "method": {"name": "r²SCAN, with Löwdin's projections of the states", "program": "our DFT code", "known_error": "In our tests on 61 crystals, our DFT code and VASP agreed within 0.05 eV on a centre and 1 point on a share nine times in ten, but another choice of orbitals often changes a share by 10 to 60% of itself, and typically moves a centre by 0.1 eV, or by 0.3 for an early metal's d and 0.7 for a metal's p."}, "notes": ["Our DFT code projects the states on free atoms' orbitals, made orthogonal by Löwdin's method, and our own script averages over energy, so counts and shares are approximate.", "A shell's centre is the mean energy of the middle 80% of its filled states, over all its element's atoms, and its marks are the means around their 10% and 90% points. Its count includes its share of the bonds, so a formally empty shell has one too.", "What a shell has below the lowest energy that is counted, as in the 2s bands of N, O and F, is left out, so its count can be short.", "Energies are from the Fermi level, and states are counted down to −12 eV. A shell may have gaps between its marks, so its centre is a mean and needn't be a level. Weight in a distant band can pull a mark far out, and the centre too.", "Densities of states are of both spins, and are converged to about 5%, except beside narrow peaks and in dips. Those at the Fermi level are averaged over about 0.1 eV, so beside a steep edge they take in its tail.", "The rest of the states lies in shells that aren't named, such as most elements' outer s, or in no orbital, as between the atoms. Most metals' empty p shells aren't projected on, so their neighbours' counts and shares take in part of that weight.", "These states are calculated without spin–orbit coupling, which would split Pt 5d and Ta 5d.", "The remaining notes are on the crystal's structure and ground state.", "Without a U, r²SCAN can turn an insulating oxide or halide with moments into a metal.", "r²SCAN can give a metal moments that are too large, or that the real one lacks, and can choose the wrong order."], "values": {"filled_shells": {"Pt 5d": {"electrons_per_atom": 7.3, "centre_eV": -4.36, "lower_mark_eV": -6.9, "upper_mark_eV": -0.5}, "Ta 5d": {"electrons_per_atom": 2.3, "centre_eV": -4.31, "lower_mark_eV": -6.8, "upper_mark_eV": -1.8}, "O 2p": {"electrons_per_atom": 5.0, "centre_eV": -3.2, "lower_mark_eV": -6.3, "upper_mark_eV": -0.9}}, "states_at_the_fermi_level_per_eV_per_atom": 0.27, "mean_states_per_eV_per_atom_in_ranges_from_the_fermi_level": {"−1.5 to 0 eV": 0.59, "−0.3 to 0 eV": 0.34, "0 to 0.3 eV": 0.28, "0 to 1.5 eV": 0.074}, "shares_at_the_fermi_level_percent": {"O 2p": 64, "Pt 5d": 32, "Ta 5d": 2, "the rest": 2}, "states_at_the_fermi_level_per_eV_per_atom_of_its_element": {"Pt 5d": 0.77, "Ta 5d": 0.059, "O 2p": 0.26}}, "structure": {"cell": {"a": 4.663, "c": 9.233}, "sites": [["Mg", "2a", 0, 0, 0], ["Pt", "2a", 0, 0, 0.3316], ["Ta", "2a", 0, 0, 0.669], ["O", "4c", 0.1888, 0.1888, 0.4996], ["O", "4c", 0.1979, 0.1979, 0.1715], ["O", "4c", 0.2036, 0.2036, 0.8243]], "relaxed_in": "r²SCAN", "starting_structure": "a calculated one from the Alexandria database"}, "ground_state": {"method": "r²SCAN", "program": "our DFT code", "energy_above_hull_meV_per_atom": 78, "magnetic_order": "ferromagnetic"}, "notes_on_the_results": {"notes": ["Within 1.5 eV of the Fermi level the density of states, per eV and atom and averaged over about 0.1 eV, is highest (0.88) at the lower end of that range. Within 1.5 eV of the Fermi level it is lowest (0.000) at +1.25 eV.", "The remaining notes are on the crystal's structure and ground state.", "Spin–orbit coupling takes the ground state's density of states at the Fermi level from 0.27 to 0.47 per eV per atom.", "Spin–orbit coupling takes the ground state's largest spin moment from 0.29 to 0.20 μB."]}, "run_times": {"this_property": ["Our DFT code, r²SCAN single point with density of states (18 atoms, 256 k-points, 1,372-point k-mesh for the density of states, spin-polarised): 83 s on 16 vCPUs (AMD EPYC)."]}}